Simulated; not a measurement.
{"formula": "VFe4Ga3", "space_group": "Fmmm", "property": "electric field gradients and quadrupole couplings", "method": {"name": "r²SCAN", "program": "dft", "known_error": "In our tests on 74 crystals, none a known magnet or with a U, 83 quadrupole couplings lay typically 10% from the measured ones, but small ones can be far off, and in four salts with nearly degenerate d orbitals Fe's Mössbauer splittings were mostly 1.6 to 3 times too large."}, "notes": ["The gradients are for atoms at rest. Vzz is the tensor's principal value of largest size. A coupling is the size of eQVzz/h, for the isotope's tabulated quadrupole moment Q (Stone, IAEA, INDC(NDS)-0833, 2021). A site's number counts its element's sites in the structure's order.", "The gradients are those of the magnetic state, whose order, uneven filling of the orbitals or slight distortion can give a site a gradient or an asymmetry that the structure's symmetry forbids. Where it makes a site's atoms differ, the largest is given. An NQR line leaves out the hyperfine field of that order, which would split it.", "The remaining notes are on the crystal's structure and ground state.", "r²SCAN puts the magnetic metals Cr, Fe and Co too low in energy beside many of their compounds, so one that has been made can seem unstable, most of all where that element is among its competing phases.", "r²SCAN can give a metal moments that are too large, or that the real one lacks, and can choose the wrong order."], "caution": "Some of these results are doubtful; see the notes after them.", "values": {"sites": {"V": {"Vzz_1e21_V_per_m2": 0.98, "asymmetry": 0.4, "isotope": "51V", "quadrupole_coupling_size_MHz": 1.23, "highest_NQR_line_MHz": 0.259}, "Fe": {"Vzz_1e21_V_per_m2": -2.8, "asymmetry": 0.6}, "Ga1": {"Vzz_1e21_V_per_m2": 6.76, "asymmetry": 0.05, "Vzz_axis": "along c (towards a neighbouring Ga)", "isotope": "69Ga", "quadrupole_coupling_size_MHz": 27.9, "highest_NQR_line_MHz": 14.0}, "Ga2": {"Vzz_1e21_V_per_m2": 2.32, "asymmetry": 0.28, "Vzz_axis": "along a", "isotope": "69Ga", "quadrupole_coupling_size_MHz": 9.6, "highest_NQR_line_MHz": 4.86}}}, "structure": {"cell": {"a": 5.707, "b": 6.288, "c": 11.084}, "sites": [["V", "4a", 0, 0, 0], ["Fe", "16j", 0.25, 0.25, 0.1233], ["Ga", "4b", 0, 0, 0.5], ["Ga", "8i", 0, 0, 0.2453]], "relaxed_in": "r²SCAN", "starting_structure": "a calculated one from the Alexandria database"}, "ground_state": {"method": "r²SCAN", "program": "dft", "energy_above_hull_meV_per_atom": 134, "magnetic_order": "antiferromagnetic"}, "notes_on_the_results": {"notes": ["By Löwdin's projections, Ga1's p orbital along the axis of Vzz holds 0.76 electrons, and the two across it 1.00 each on average; Ga2's p orbital along the axis of Vzz holds 0.83 electrons, and the two across it 0.90 each on average. These counts move charge from anions to cations, so they compare only between sites with like neighbours, and to about 0.03 electron. In our tests such counts followed large changes of a gradient, but not always those of about 10%.", "At V and Fe, a coarser mesh of k-points may change the gradient by up to a quarter, or by 0.04 × 10²¹ V/m² where it is small.", "The remaining notes are on the crystal's structure and ground state.", "The crystal's relaxation began in space group I4/mmm with 8 atoms in the primitive cell, and didn't keep that symmetry.", "Against the structure on which the magnetic orders were first compared, the lowest one's relaxation strains the crystal by up to 6.7% and shifts atoms by up to 0.05 Å."]}, "run_times": {"this_property": ["r²SCAN single point with electric field gradients, 2 runs (16 atoms, spin-polarised): 31 s (480 k-points) and 64 s (960 k-points) on 16 vCPUs (AMD EPYC).", "r²SCAN single point (16 atoms, 432 k-points, spin-polarised): 2.6 min on 16 vCPUs (AMD EPYC).", "Together these used 67 vCPU-minutes."]}}